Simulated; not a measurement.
{"material": "amorphous SiO₂/largely crystalline HfO₂ with an oxide layer of 50% Ce and 50% Dy", "family": "dipole layers between amorphous silica and largely crystalline hafnia", "design": {"dopant": "Ce", "codopant": "Dy", "share": 50}, "added_cations_1e14_per_cm2": {"Ce": 3.63, "Dy": 3.63}, "method": "Learned potentials made this structure. NEP89 quenched the two films, and PET-MAD relaxed them, and then, with every mass set to 25 u, melted the middle of the stack at 5000 K, held it at 3200 K for 4.5 ps, cooled it to 1400 K in 9 ps and then to 100 K, and relaxed it. r²SCAN in our DFT code at 500 eV (PAW, Γ point, dipole correction) then relaxed it for up to 12 steps, towards 0.12 eV/Å. Atoms tagged 0 stayed where the potentials put them, and those tagged 2 moved as one body. The undoped stacks' and crystalline oxides' values were calculated beforehand in our DFT code, with the same PAW files. A threshold shift is the vacuum step of a blank, which is the same stack with a layer of HfO₂, less this stack's. The learned potential is poor for open 4f shells, so it melted Y in place of Dy, and only the DFT relaxation tells the two apart. There Dy is trivalent, with its 4f electrons held in the core, so their levels are left out of the gap.", "check_against_measurements": "This method missed its check: for six elements, differences between mean shifts were 0.32 V off, where 0.25 was allowed and predicting no change gives 0.44. That supports a large change's direction, and not its size. The other quantities are unchecked. No measured shift was compared for Ce. Measured with Dy alone, in other stacks: about −0.25 V from a 1 nm cap, of which an unknown share reached the interface (Van Elshocht et al., Journal of Vacuum Science and Technology B 27, 209, 2009).", "limits": "There is no silicon channel, gate metal or fixed charge, and the layer was put at the interface by hand. The potentials have no explicit long-range electrostatics. PET-MAD's energies favour large dipoles more than r²SCAN's do, so it probably exaggerates differences between layers. The slab's free faces can set its gap. The melt's height is fixed by an assumed volume for each oxide, which the added thickness mostly repeats.", "note": "This is one small glass. Its step scatters from glass to glass by 0.6 to 1.2 V, depending on the layer, so only the mean of many is a prediction. A state's shares are as our DFT code divides it among the atoms, and another division would give other shares.", "caution": "Some of these results are doubtful; see the notes after them.", "zero_of_the_shifts": "The blank only adds HfO₂ to HfO₂, which should shift nothing, yet its vacuum step lies 0.26 ± 0.05 V from that of the stack with no layer, for an unknown cause. So the zero of these shifts is unsure by about that much, and those from the blank were mostly more negative than the measured ones.", "threshold_shift_of_all_cells_V": {"mean": -0.493, "standard_error": 0.064, "cells": 121, "mean_from_the_stack_with_no_layer": -0.224}, "r2SCAN": {"vacuum_step_hafnia_less_silica_eV": -0.715, "slab_gap_eV": 1.621, "highest_filled_state_shares": {"O": 0.93, "Si": 0.0, "Hf": 0.04, "Ce": 0.01, "Dy": 0.02}, "lowest_empty_state_shares": {"O": 0.03, "Si": 0.0, "Hf": 0.0, "Ce": 0.97, "Dy": 0.0}, "threshold_shift_V": -0.34, "largest_force_left_eV_per_angstrom": 0.072, "dopants": {"Ce": {"effective_coordination_number": 5.51, "oxygen_bond_angstrom": 2.254, "share_of_its_oxygens_on_Si": 0.3, "share_of_its_oxygens_on_Hf": 0.7}, "Dy": {"effective_coordination_number": 5.48, "oxygen_bond_angstrom": 2.29, "share_of_its_oxygens_on_Si": 0.11, "share_of_its_oxygens_on_Hf": 0.84}}, "Si_O_Si_bridges": 45, "oxygens_on_one_Si": 6, "O_O_bonds": 0}, "structure_from_the_learned_potentials": {"cell_angstrom": [10.5, 10.5, 30.0], "elements": "O Si O O O Si Si Si Si O O Si O O Si O O Si O O O Si O O O O O Si Si Si O O O O O Si O Si O Si O O O Si Si O O O Si Si O O Si O Si O O O O O O Si O O Si O O O O O O Si Hf O O Hf O Hf O Hf O O Hf O Hf O O O O O Hf Hf Hf O O Hf O O O Hf O Hf O Hf O O O O Hf Hf Hf Hf O Hf O O O Hf O O O O O Hf O Hf O O O O Hf O O O O Hf O O O O O Hf O O Ce O O O Dy O O O O Ce O O O Ce O Ce O Dy O Dy O Dy", "tags": "0001011010000111101011011110001101000101110000011001111010000110010101112222112111222211111122212211222211112211122221122121221111122111212222111111111111111111111111", "positions_angstrom": [[9.705, 2.914, 5.563], [5.353, 4.503, 6.974], [2.316, 9.972, 6.087], [5.947, 3.753, 10.926], [0.91, 6.389, 7.903], [6.515, 7.744, 13.537], [5.56, 8.905, 10.877], [0.956, 6.766, 6.304], [1.399, 7.101, 11.899], [6.154, 0.969, 8.169], [7.594, 1.298, 6.001], [10.492, 2.656, 8.713], [0.578, 3.699, 7.618], [6.388, 8.507, 9.576], [4.712, 2.681, 11.209], [1.485, 7.279, 10.289], [2.375, 10.147, 10.438], [9.18, 1.547, 6.339], [5.378, 10.452, 10.543], [6.654, 5.392, 6.594], [0.772, 3.66, 12.0], [3.059, 9.368, 11.679], [1.204, 1.643, 9.091], [3.802, 10.217, 12.817], [8.077, 7.314, 13.441], [5.393, 1.999, 12.493], [5.5, 2.979, 16.962], [7.882, 5.614, 7.6], [3.874, 9.891, 6.624], [2.011, 6.292, 9.089], [10.416, 7.059, 12.484], [6.537, 6.148, 10.382], [5.508, 2.968, 6.456], [2.236, 5.777, 12.344], [10.183, 0.298, 5.99], [0.75, 9.684, 6.553], [4.953, 0.424, 5.921], [7.462, 7.342, 9.769], [9.308, 1.839, 7.938], [2.104, 4.382, 11.455], [10.338, 10.365, 10.522], [3.394, 3.481, 11.702], [0.666, 5.363, 5.481], [6.073, 1.426, 6.603], [3.725, 6.947, 6.786], [9.153, 5.271, 6.755], [5.13, 4.514, 8.595], [2.092, 4.856, 9.872], [9.717, 3.245, 11.646], [10.303, 4.247, 6.296], [4.221, 5.457, 6.329], [9.801, 3.302, 10.011], [1.09, 0.068, 9.524], [0.375, 7.837, 17.383], [6.316, 4.697, 9.695], [3.804, 10.355, 8.188], [9.374, 1.707, 12.097], [2.442, 7.147, 5.85], [4.506, 8.368, 6.549], [0.769, 9.697, 8.186], [0.193, 8.203, 6.087], [9.078, 7.943, 12.337], [6.39, 8.795, 12.251], [7.91, 7.113, 8.25], [4.909, 0.551, 9.138], [2.065, 8.411, 12.573], [7.689, 4.542, 8.821], [4.33, 1.949, 9.81], [3.37, 6.848, 8.383], [4.098, 8.267, 11.032], [8.627, 7.717, 10.791], [10.121, 0.275, 12.086], [0.9, 6.538, 24.081], [0.892, 2.536, 22.512], [0.9, 5.062, 22.697], [4.398, 1.284, 24.093], [8.599, 4.164, 12.332], [0.959, 1.557, 17.232], [2.649, 5.388, 24.513], [9.589, 3.675, 18.638], [4.365, 4.865, 18.748], [8.487, 0.826, 20.022], [6.147, 3.948, 22.987], [6.15, 0.136, 24.519], [0.896, 1.281, 24.092], [7.896, 10.315, 22.698], [2.713, 9.365, 20.889], [2.898, 8.501, 15.712], [2.69, 7.003, 18.723], [7.606, 2.972, 18.479], [7.401, 2.264, 16.475], [4.332, 10.29, 20.135], [7.898, 6.537, 24.083], [4.394, 7.785, 22.505], [0.898, 10.316, 22.691], [2.384, 5.135, 17.968], [2.646, 2.578, 24.467], [7.893, 2.538, 22.507], [2.755, 4.98, 16.076], [2.134, 8.686, 17.573], [6.15, 7.827, 24.46], [7.897, 1.286, 24.091], [4.399, 10.312, 22.704], [2.648, 3.946, 22.991], [7.429, 4.271, 15.699], [6.714, 0.398, 16.209], [2.921, 4.312, 20.802], [0.451, 2.291, 19.181], [6.148, 9.199, 22.988], [9.647, 9.202, 22.977], [9.076, 7.304, 17.963], [3.798, 3.046, 15.905], [6.026, 8.725, 14.713], [4.398, 6.532, 24.088], [2.642, 7.83, 24.458], [9.64, 2.582, 24.469], [7.894, 7.787, 22.498], [7.775, 5.799, 20.544], [5.538, 1.568, 19.92], [9.649, 5.393, 24.511], [4.397, 5.061, 22.698], [3.003, 1.391, 20.256], [9.648, 7.833, 24.448], [4.046, 3.058, 19.737], [4.394, 2.534, 22.508], [2.646, 9.198, 22.983], [4.245, 1.179, 15.082], [9.588, 2.34, 16.937], [8.865, 7.377, 20.024], [4.739, 4.209, 14.548], [8.063, 9.385, 20.198], [9.649, 0.138, 24.509], [6.148, 5.386, 24.511], [6.11, 9.432, 20.846], [4.264, 9.458, 18.351], [7.338, 2.36, 20.362], [2.643, 0.136, 24.512], [6.191, 4.064, 20.872], [7.897, 5.065, 22.696], [0.9, 7.787, 22.494], [6.145, 2.579, 24.462], [9.646, 3.95, 22.992], [9.924, 9.484, 20.949], [9.034, 3.948, 20.648], [0.92, 0.588, 20.483], [1.467, 10.425, 18.516], [6.13, 6.614, 19.915], [7.992, 9.071, 18.272], [6.306, 5.279, 17.411], [0.417, 5.005, 18.095], [4.994, 6.792, 16.621], [5.633, 6.423, 13.461], [7.298, 2.12, 14.384], [5.928, 0.496, 13.995], [9.215, 9.531, 12.661], [2.805, 2.973, 17.952], [1.947, 2.133, 15.599], [2.283, 0.013, 14.582], [7.605, 7.081, 16.703], [6.782, 4.169, 13.66], [0.973, 10.31, 16.176], [3.887, 6.485, 14.91], [0.963, 0.41, 12.94], [4.079, 6.361, 20.47], [8.291, 5.408, 18.592], [6.119, 8.761, 16.958]]}, "structure_after_r2SCAN": {"cell_angstrom": [10.5, 10.5, 30.0], "elements": "O Si O O O Si Si Si Si O O Si O O Si O O Si O O O Si O O O O O Si Si Si O O O O O Si O Si O Si O O O Si Si O O O Si Si O O Si O Si O O O O O O Si O O Si O O O O O O Si Hf O O Hf O Hf O Hf O O Hf O Hf O O O O O Hf Hf Hf O O Hf O O O Hf O Hf O Hf O O O O Hf Hf Hf Hf O Hf O O O Hf O O O O O Hf O Hf O O O O Hf O O O O Hf O O O O O Hf O O Ce O O O Dy O O O O Ce O O O Ce O Ce O Dy O Dy O Dy", "tags": "0001011010000111101011011110001101000101110000011001111010000110010101112222112111222211111122212211222211112211122221122121221111122111212222111111111111111111111111", "positions_angstrom": [[9.705, 2.914, 5.563], [5.353, 4.503, 6.974], [2.316, 9.972, 6.087], [5.926, 3.725, 10.91], [0.91, 6.389, 7.903], [6.422, 7.61, 13.496], [5.498, 8.865, 10.832], [0.956, 6.766, 6.304], [1.351, 7.082, 11.894], [6.154, 0.969, 8.169], [7.594, 1.298, 6.001], [10.492, 2.656, 8.713], [0.578, 3.699, 7.618], [6.327, 8.464, 9.532], [4.681, 2.67, 11.209], [1.449, 7.263, 10.287], [2.327, 10.14, 10.422], [9.18, 1.547, 6.339], [5.389, 10.429, 10.535], [6.654, 5.392, 6.594], [0.737, 3.649, 11.992], [3.005, 9.343, 11.644], [1.204, 1.643, 9.091], [3.767, 10.175, 12.776], [8.014, 7.301, 13.43], [5.344, 1.999, 12.501], [5.362, 2.782, 16.917], [7.882, 5.614, 7.6], [3.874, 9.891, 6.624], [2.011, 6.292, 9.089], [10.372, 7.068, 12.488], [6.527, 6.133, 10.383], [5.508, 2.968, 6.456], [2.19, 5.759, 12.347], [10.183, 0.298, 5.99], [0.75, 9.684, 6.553], [4.953, 0.424, 5.921], [7.435, 7.337, 9.76], [9.308, 1.839, 7.938], [2.066, 4.37, 11.444], [10.27, 10.368, 10.481], [3.362, 3.477, 11.689], [0.666, 5.363, 5.481], [6.073, 1.426, 6.603], [3.725, 6.947, 6.786], [9.153, 5.271, 6.755], [5.13, 4.514, 8.595], [2.081, 4.852, 9.864], [9.677, 3.236, 11.637], [10.303, 4.247, 6.296], [4.221, 5.457, 6.329], [9.791, 3.303, 10.0], [1.049, 0.072, 9.52], [0.228, 7.66, 17.339], [6.315, 4.684, 9.697], [3.804, 10.355, 8.188], [9.334, 1.7, 12.083], [2.442, 7.147, 5.85], [4.506, 8.368, 6.549], [0.769, 9.697, 8.186], [0.193, 8.203, 6.087], [9.021, 7.937, 12.336], [6.288, 8.674, 12.218], [7.91, 7.113, 8.25], [4.909, 0.551, 9.138], [2.04, 8.381, 12.561], [7.689, 4.542, 8.821], [4.309, 1.93, 9.813], [3.37, 6.848, 8.383], [4.025, 8.254, 10.951], [8.592, 7.722, 10.784], [10.064, 0.263, 12.051], [0.704, 6.331, 23.992], [0.696, 2.329, 22.424], [0.704, 4.854, 22.608], [4.202, 1.077, 24.004], [8.54, 4.145, 12.298], [0.807, 1.379, 17.154], [2.454, 5.18, 24.424], [9.438, 3.491, 18.578], [4.204, 4.657, 18.68], [8.27, 0.617, 19.926], [5.951, 3.74, 22.898], [5.954, -0.071, 24.43], [0.7, 1.074, 24.003], [7.7, 10.107, 22.609], [2.525, 9.17, 20.789], [2.76, 8.309, 15.666], [2.549, 6.791, 18.655], [7.453, 2.805, 18.418], [7.283, 2.089, 16.429], [4.161, 10.097, 20.06], [7.702, 6.33, 23.994], [4.199, 7.578, 22.416], [0.702, 10.109, 22.602], [2.226, 4.92, 17.9], [2.451, 2.371, 24.378], [7.697, 2.33, 22.418], [2.628, 4.811, 16.014], [2.002, 8.473, 17.527], [5.954, 7.62, 24.372], [7.701, 1.078, 24.002], [4.203, 10.105, 22.615], [2.452, 3.738, 22.902], [7.293, 4.08, 15.687], [6.563, 0.221, 16.132], [2.74, 4.131, 20.716], [0.275, 2.085, 19.097], [5.952, 8.992, 22.9], [9.451, 8.995, 22.888], [8.917, 7.116, 17.888], [3.674, 2.871, 15.864], [5.862, 8.558, 14.667], [4.203, 6.325, 23.999], [2.446, 7.623, 24.369], [9.444, 2.374, 24.38], [7.698, 7.58, 22.409], [7.613, 5.615, 20.469], [5.373, 1.364, 19.856], [9.453, 5.185, 24.422], [4.201, 4.854, 22.609], [2.835, 1.2, 20.171], [9.452, 7.625, 24.359], [3.895, 2.863, 19.698], [4.199, 2.326, 22.419], [2.451, 8.991, 22.894], [4.128, 1.01, 15.052], [9.429, 2.163, 16.862], [8.688, 7.197, 19.952], [4.64, 4.061, 14.541], [7.867, 9.178, 20.12], [9.453, -0.07, 24.42], [5.952, 5.178, 24.422], [5.912, 9.206, 20.759], [4.111, 9.26, 18.281], [7.17, 2.165, 20.289], [2.447, -0.072, 24.423], [5.984, 3.864, 20.782], [7.702, 4.857, 22.606], [0.704, 7.579, 22.405], [5.949, 2.371, 24.373], [9.45, 3.742, 22.903], [9.732, 9.308, 20.855], [8.86, 3.746, 20.582], [0.76, 0.368, 20.398], [1.356, 10.246, 18.412], [5.978, 6.394, 19.778], [7.832, 8.884, 18.194], [6.149, 5.084, 17.402], [0.262, 4.81, 18.003], [4.865, 6.61, 16.584], [5.593, 6.253, 13.423], [7.226, 1.947, 14.342], [5.822, 0.346, 13.966], [9.145, 9.532, 12.639], [2.651, 2.778, 17.876], [1.824, 1.943, 15.531], [2.17, -0.16, 14.548], [7.452, 6.89, 16.634], [6.686, 3.995, 13.633], [0.783, 10.159, 16.071], [3.785, 6.308, 14.866], [0.931, 0.359, 12.861], [3.917, 6.146, 20.384], [8.157, 5.224, 18.529], [5.967, 8.568, 16.908]]}, "notes_on_the_results": {"known_limit": "Where our DFT code holds a lanthanide's 4f shell in the core, it uses pslibrary's PAW files with an added f projector. That projector was set by agreement with VASP, so a repeat in VASP isn't wholly independent. "}, "run_times": ["melt and quench of 2 cells with the learned potential PET-MAD, 64 runs (166 atoms): 2,069 to 6,482 s each on 4 vCPUs (AMD EPYC, Intel Xeon).", "r²SCAN relaxation in our DFT code, 128 runs (166 atoms): 449 to 12,205 s each on 16 vCPUs (AMD EPYC, Intel Xeon).", "HSE06 single point in our DFT code, 3 runs (166 atoms): 586 to 864 s each on 16 vCPUs (AMD EPYC, Intel Xeon)."]}